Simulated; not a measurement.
{"formula": "Pd2ZrAl", "space_group": "P6_3/mmc", "property": "orbital make-up of the electronic states", "method": {"name": "r²SCAN, with Löwdin's projections of the states", "program": "our DFT code", "known_error": "In our tests on 61 crystals, our DFT code and VASP agreed within 0.05 eV on a centre and 1 point on a share nine times in ten, but another choice of orbitals often changes a share by 10 to 60% of itself, and typically moves a centre by 0.1 eV, or by 0.3 for an early metal's d and 0.7 for a metal's p."}, "notes": ["Our DFT code projects the states on free atoms' orbitals, made orthogonal by Löwdin's method, and our own script averages over energy, so counts and shares are approximate.", "A shell's centre is the mean energy of the middle 80% of its filled states, over all its element's atoms, and its marks are the means around their 10% and 90% points. Its count includes its share of the bonds, so a formally empty shell has one too.", "Energies are from the Fermi level, and states are counted down to −12 eV, or −17 for Zr 4d and Al 3p. A shell may have gaps between its marks, so its centre is a mean and needn't be a level. Weight in a distant band can pull a mark far out, and the centre too.", "Densities of states are of both spins, and are converged to about 5%, except beside narrow peaks and in dips. Those at the Fermi level are averaged over about 0.1 eV, so beside a steep edge they take in its tail.", "The rest of the states lies in shells that aren't named, such as most elements' outer s, or in no orbital, as between the atoms. Most metals' empty p shells aren't projected on, so their neighbours' counts and shares take in part of that weight."], "values": {"filled_shells": {"Pd 4d": {"electrons_per_atom": 9.2, "centre_eV": -3.82, "lower_mark_eV": -5.2, "upper_mark_eV": -2.3}, "Zr 4d": {"electrons_per_atom": 2.8, "centre_eV": -2.39, "lower_mark_eV": -5.4, "upper_mark_eV": -0.2}, "Al 3p": {"electrons_per_atom": 2.3, "centre_eV": -2.92, "lower_mark_eV": -5.5, "upper_mark_eV": -0.3}}, "states_at_the_fermi_level_per_eV_per_atom": 0.68, "mean_states_per_eV_per_atom_in_ranges_from_the_fermi_level": {"−1.5 to 0 eV": 0.52, "−0.3 to 0 eV": 0.71, "0 to 0.3 eV": 0.42, "0 to 1.5 eV": 0.45}, "shares_at_the_fermi_level_percent": {"Zr 4d": 42, "Al 3p": 31, "Pd 4d": 12, "the rest": 15}, "states_at_the_fermi_level_per_eV_per_atom_of_its_element": {"Pd 4d": 0.16, "Zr 4d": 1.13, "Al 3p": 0.85}}, "structure": {"cell": {"a": 4.284, "c": 8.593}, "sites": [["Pd", "4f", "1/3", "2/3", 0.5853], ["Zr", "2c", "1/3", "2/3", 0.25], ["Al", "2a", 0, 0, 0]], "relaxed_in": "r²SCAN", "starting_structure": "a calculated one from the Open Quantum Materials Database"}, "ground_state": {"method": "r²SCAN", "program": "our DFT code", "energy_above_hull_meV_per_atom": 0, "magnetic_order": "none"}, "notes_on_the_results": {"notes": ["Within 1.5 eV of the Fermi level the density of states, per eV and atom and averaged over about 0.1 eV, is highest (0.78) at −0.05 eV. Within 1.5 eV of the Fermi level it is lowest (0.20) at the upper end of that range."]}, "run_times": {"this_property": ["Our DFT code, r²SCAN single point with density of states (8 atoms, 400 k-points, 2,592-point k-mesh for the density of states): 33 s on 4 vCPUs (AMD EPYC)."]}}